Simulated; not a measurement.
{"formula": "TiTaO4", "space_group": "Cmm2", "property": "relaxed structure and formation energy", "method": {"name": "r²SCAN+U (U = 1.4 eV on Ti)", "program": "dft", "known_error": "On oxides and halides with a U in our tests, it missed measured formation enthalpies by 0.03 eV per atom and volumes by 1% on average. Its competing phases and elements may have used any of our builds. Put on one zero, their energies agreed within 0.13 meV per atom in nine of ten, but about one magnetic run in fifty ended in another state."}, "notes": ["The values with spin–orbit coupling rest on a further run, with no atom moved and the spins started along c. All the others leave it out.", "The energies of the metals with a U, and of O₂, F₂ and Cl₂, each have a shift that is fitted to measured formation enthalpies.", "A label such as Ti1 counts that element's sites, in the structure's order.", "The formation energy is relative to Ti's fitted energy, bcc Ta and O₂'s fitted energy.", "Its gap is called direct or indirect in the zone of the magnetic cell, which is twice as large as the crystal's primitive cell and folds its bands.", "In our tests on six oxides and oxyhalides of Ti or V with one d electron, the gap in r²SCAN with a U was 0.1 to 0.7 eV too narrow in three, but about 0.8 too wide in the three whose measured gaps are only 0.1 to 0.2 eV.", "r²SCAN+U can choose the wrong magnetic order, or give one to a crystal that really has none.", "A U can give moments to a compound with one d electron that really has none, as it does the metal SrVO₃, and VO₂, whose ions really pair."], "caution": "Some of these results are doubtful; see the notes after them.", "structure": {"cell": {"a": 6.649, "b": 6.706, "c": 9.225}, "sites": [["Ti", "2a", 0, 0, 0], ["Ti", "2a", 0, 0, 0.3238], ["Ti", "2b", 0, 0.5, 0.4941], ["Ta", "2a", 0, 0, 0.6552], ["Ta", "2b", 0, 0.5, 0.1708], ["Ta", "2b", 0, 0.5, 0.8311], ["O", "4d", 0.1999, 0, 0.8224], ["O", "4d", 0.2003, 0, 0.5033], ["O", "4d", 0.2051, 0, 0.1549], ["O", "4e", 0, 0.2991, 0.3221], ["O", "4e", 0, 0.2977, 0.6703], ["O", "4e", 0, 0.3103, 0.9923]], "relaxed_in": "r²SCAN+U (U = 1.4 eV on Ti)", "before_relaxation": {"source": "a guess, made by putting other elements into another crystal's structure, and relaxing or resizing it with learned potentials", "space_group": "Cmm2", "cell": {"a": 6.662, "b": 6.704, "c": 8.977}, "sites": [["Ti", "2a", 0, 0, 0], ["Ti", "2a", 0, 0, 0.3118], ["Ti", "2b", 0, 0.5, 0.4797], ["Ta", "2a", 0, 0, 0.6481], ["Ta", "2b", 0, 0.5, 0.1715], ["Ta", "2b", 0, 0.5, 0.824], ["O", "4d", 0.1977, 0, 0.8211], ["O", "4d", 0.2027, 0, 0.4941], ["O", "4d", 0.2066, 0, 0.1498], ["O", "4e", 0, 0.2889, 0.3234], ["O", "4e", 0, 0.2989, 0.6624], ["O", "4e", 0, 0.302, 0.9885]]}}, "values": {"formation_energy_eV_per_atom": -3.229, "energy_above_hull_meV_per_atom": 9, "band_gap_eV": 0.95, "gap_is_direct": false, "least_direct_gap_eV": 0.98, "density_g_per_cm3": 7.09, "volume_Å3_per_atom": 11.42, "magnetic_order": "antiferromagnetic", "kind_of_order_is_decided_in_this_method": false, "net_moment_μB_per_formula_unit": 0.0, "formation_energy_with_spin_orbit_eV_per_atom": -3.227, "band_gap_with_spin_orbit_eV": 0.92, "dimensions_of_bonding": 3, "is_polar": true, "nearest_neighbours_Å": {"Ta–O": 1.93, "Ti–O": 1.97}, "neighbours": {"Ti1, Ti2 and Ti3": "6 O at 1.97 to 2.13 Å [TiO₆ octahedron, angles 78 to 100°]", "Ta1, Ta2 and Ta3": "6 O at 1.93 to 2.08 Å [TaO₆ octahedron, angles 75 to 98°]", "O1 and O5": "2 Ta at 2.00 to 2.04 Å and 1 Ti at 2.11 to 2.12 Å", "O2, O3 and O4": "1 Ta at 1.93 to 1.97 Å and 2 Ti at 1.97 to 2.13 Å", "O6": "2 Ta at 1.96 and 2.08 Å and 1 Ti at 2.08 Å"}, "shortest_distances_of_other_pairs_Å": {"Ti–Ta": 2.98, "Ti–Ti": 2.99, "Ta–Ta": 3.13}, "lowest_mixture_of_other_formulas": [{"formula": "Ti2TaO6", "space_group": "P4_2nm", "share_of_atoms": 0.692, "formation_energy_eV_per_atom": -3.257, "structure_is_by_analogy": true}, {"formula": "Ta2O5", "space_group": "C2/c", "share_of_atoms": 0.179, "formation_energy_eV_per_atom": -3.196, "structure_is_by_analogy": true}, {"formula": "TiTa3O6", "space_group": "R-3", "share_of_atoms": 0.128, "formation_energy_eV_per_atom": -2.837, "structure_is_by_analogy": true}], "energy_above_that_mixture_meV_per_atom": -37}, "notes_on_the_results": {"notes": ["A learned potential took the relaxation's first steps, and DFT finished it. Its relaxation looked for no distortion of lower symmetry, except any that an order of spins or orbitals brings. A separate calculation of its harmonic phonons, in the same method, gave an imaginary mode. That may mean that the crystal would distort at 0 K, but in a metal or a magnet it can also be only an error of that calculation. These values are for the structure as given.", "The hull is built from a list of measured and predicted phases of these elements, in the same method. Most of those were relaxed by a learned potential and then loosely by DFT, which in a few left the potential's cell as it was. Where a further search of such a phase's structure and magnetic order ended lower and lowers the hull, that result counts.", "Through its 6 O, Ti1 shares edges with 1 Ti and 1 Ta, and corners with 8 Ta. Through its 6 O, Ti2 shares edges with 1 Ti and 1 Ta, and corners with 4 Ti (Ti–O–Ti 126 to 130°) and 4 Ta. Through its 6 O, Ti3 shares edges with 2 Ta, and corners with 4 Ti (Ti–O–Ti 126 to 130°) and 4 Ta. Through its 6 O, Ta1 shares edges with 2 Ti, and corners with 4 Ti and 4 Ta (Ta–O–Ta 133 to 136°). Through its 6 O, Ta2 shares edges with 1 Ti and 1 Ta, and corners with 8 Ti. Through its 6 O, Ta3 shares edges with 1 Ti and 1 Ta, and corners with 4 Ti and 4 Ta (Ta–O–Ta 133 to 136°).", "The crystal lies 9 meV per atom above another structure of this formula, one from the Materials Project in space group I4_1md. That structure has a formation energy of −3.238 eV per atom and 11.4 Å³ per atom, and is listed with 12 atoms in its primitive cell. On its own mesh of k-points, that structure's gap is 1.1 eV in r²SCAN+U (a full calculation may find another magnetic order, and a gap that differs by about 1 eV).", "The relaxed crystal is itself among the listed phases, one built by analogy with a form of FeTaO₄.", "The magnetic order is undecided, since the lowest states are too close to rank with confidence.", "The gap depends on the order: in r²SCAN+U and on the same k-points, another state, with a net moment of 1.0 μB per formula unit, has a gap that is 0.29 eV narrower.", "Occupations of the d shells' natural orbitals, out of 1 for each spin, with U = 1.4 eV on Ti: Ti1, majority 0.93, 0.23, 0.21, 0.12, 0.10 and minority 0.21, 0.19, 0.09, 0.08, 0.07; Ti2, majority 0.93, 0.24, 0.20, 0.10 × 2 and minority 0.22, 0.19, 0.09 × 2, 0.06; Ti3, majority 0.93, 0.24, 0.20, 0.11 × 2 and minority 0.22, 0.19, 0.10, 0.09, 0.06.", "The electrons with a U may settle in several states, and this is the lowest that a search found in this cell."]}, "run_times": {"relaxation_and_ground_state": ["The learned potential PET-MAD, first guess at the structure, which DFT may not use (18 atoms): 10 s on 4 vCPUs (Intel Xeon).", "r²SCAN+U single point, 9 runs (18 atoms): from 18 s (108 k-points, light settings) to 44 s (128 k-points, spin-polarised, light settings) on 4 vCPUs (AMD EPYC), summing to 4.7 min.", "r²SCAN+U single point, 23 runs (spin-polarised): from 12 s (36 atoms, 12 k-points, light settings) to 94 s (36 atoms, 128 k-points) on 16 vCPUs (AMD EPYC), summing to 13 min.", "r²SCAN+U search for the lowest filling of the orbitals, 2 runs (spin-polarised, light settings): 42 s (36 atoms, 9 k-points) and 1.9 min (18 atoms, 16 k-points) on 4 vCPUs (AMD EPYC).", "r²SCAN+U relaxation (18 atoms, 108 k-points, spin-polarised, 7 steps): 24 s on 16 vCPUs (AMD EPYC).", "r²SCAN+U single point with band energies, 3 runs (36 atoms, spin-polarised): from 39 s (32 k-points, bands at 12 k-points) to 3.9 min (128 k-points, bands at 132 k-points) on 16 vCPUs (AMD EPYC), summing to 6.7 min.", "r²SCAN+U+SOC single point with band energies (36 atoms, 32 k-points, bands at 12 k-points): 8.0 min on 16 vCPUs (AMD EPYC).", "Together these used 7.9 vCPU-hours."]}}